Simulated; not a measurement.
{"formula": "BaGaSbO5", "space_group": "C2/c", "property": "surface energy and band edges", "of": {"face": "(1 0 -2)", "termination": "2 O, with BaGaSbO at 0.42 Å beneath it as cut"}, "method": {"name": "r²SCAN on a slab, with HSE06 for the band edges that are marked so", "program": "dft", "known_error": "In our tests on ten faces, ionisation energies were on average 0.4 eV off in HSE06 and 0.8 in r²SCAN, and up to 1.1 and 1.7 too low (MgO), and seven faces' affinities 0.3 and 0.4 eV off on average, and up to 0.9 and 1.2; the surface energy is untested."}, "notes": ["The band edges are the crystal's own, and leave out the face's states in the gap.", "The cut breaks 3.2 Ba–O (2.76 Å), 3.2 Ga–O (1.85 Å) and 3.2 Sb–O (1.95 Å) bonds per nm², besides 6.5 Ba–O (3.48 Å) contacts, for the two new faces together.", "The slab is bare and stoichiometric. A learned potential (PET-OMat) chose its cut and starting positions, from which r²SCAN relaxed it, with its middle held. A reconstruction may have been missed.", "The values leave out spin–orbit coupling.", "The remaining notes are on the crystal's structure and ground state.", "The gap in r²SCAN is typically 20 to 30% too narrow, by our tests."], "structure": {"cell": {"a": 7.058, "b": 9.5, "c": 7.449, "beta": 113.94}, "sites": [["Ba", "4e", 0, 0.3373, 0.25], ["Ga", "4e", 0, 0.6938, 0.25], ["Sb", "4a", 0, 0, 0], ["O", "4e", 0, 0.0626, 0.25], ["O", "8f", 0.0929, 0.1941, 0.5986], ["O", "8f", 0.2048, 0.4294, 0.9131]], "relaxed_in": "r²SCAN", "starting_structure": "a calculated one from the Alexandria database", "slab": {"atoms": 144, "thickness_A": 16.6, "surface_cell": {"a": 9.5, "b": 13.02, "gamma": 90.0}}}, "values": {"surface_energy_J_per_m2": 1.12, "ionisation_energy_eV": 6.12, "electron_affinity_eV": 3.44, "ionisation_energy_hse06_eV": 6.89, "electron_affinity_hse06_eV": 3.16, "gap_at_face_eV": 1.97, "filled_surface_states_above_valence_top_eV": 0.71, "tensile_surface_stress_averaged_over_directions_N_per_m": 0.1, "outer_atoms_move_out_from_slab_middle_A": {"O": {"least": -0.03, "greatest": 0.38}}}, "ground_state": {"method": "r²SCAN", "program": "dft", "energy_above_hull_meV_per_atom": 37, "magnetic_order": "none"}, "run_times": {"this_property": ["The learned potential PET-OMat, first guess at the structure, which DFT may not use (16 atoms): 11 s on 4 vCPUs (AMD EPYC).", "The learned potential PET-OMat, screening and relaxations of candidate slabs, 3 runs (at most 128 atoms): from 1.7 min (1 face) to 18 min (14 faces) on 16 vCPUs (AMD EPYC), summing to 21 min.", "r²SCAN relaxation in a fixed cell, 6 runs (cell with vacuum): from 29 s (32 atoms, 9 k-points, 6 steps) to 4.7 min (144 atoms, 4 k-points, 8 steps) on 16 vCPUs (Intel Xeon), summing to 11 min.", "r²SCAN single point, 8 runs (cell with vacuum): from 12 s (32 atoms, 12 k-points) to 1.8 min (144 atoms, 6 k-points) on 16 vCPUs (Intel Xeon), summing to 6.6 min.", "r²SCAN single point, 4 runs: from 26 s (16 atoms, 72 k-points) to 49 s (16 atoms, 84 k-points) on 4 vCPUs (Intel Xeon), summing to 2.5 min.", "r²SCAN single point with band energies, 3 runs (cell with vacuum): from 63 s (48 atoms, 12 k-points, bands at 29 k-points) to 4.4 min (144 atoms, 6 k-points, bands at 12 k-points) on 16 vCPUs (Intel Xeon), summing to 7.8 min.", "r²SCAN single point with band energies, 2 runs (16 atoms, 45 k-points, bands at 1 k-point): 14 to 15 s each on 4 vCPUs (Intel Xeon).", "HSE06 single point with band energies (16 atoms, 45 k-points, bands at 1 k-point): 28 s on 16 vCPUs (Intel Xeon).", "HSE06 single point, 3 runs (cell with vacuum): from 90 s (32 atoms, 6 k-points) to 2.8 min (96 atoms, 2 k-points) on 16 vCPUs (Intel Xeon), summing to 6.5 min.", "Together these used 14 vCPU-hours.", "These runs were for 3 cuts of its faces together."]}}